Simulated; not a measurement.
{"formula": "NiPd3", "space_group": "P4/mmm", "property": "surface energy and work function", "of": {"face": "(1 0 0)", "termination": "half a plane of NiPd, with 2 Pd at 1.37 Å beneath it as cut"}, "method": {"name": "r²SCAN on a slab", "program": "dft", "known_error": "In our r²SCAN tests on four faces of Fe and Ni, work functions were 0.25 to 1.0 eV too low, and Fe's mean surface energy matched measurement; other magnets' are untested."}, "notes": ["The slab was started in the crystal's magnetic order, and no other was tried at the face.", "The surface stress is rough: in our test on one face of a metal, it went from 0.8 to 1.9 N/m with the mesh and the thickness.", "The moments are sizes, for each element's outermost atoms, however deep those lie. Each is within a sphere whose radius is about 0.4 of its atom's shortest bond, so a change in that bond at the face changes the value by that alone.", "The cut leaves half of one plane on each side, and a face that ends in a whole plane can have very different values.", "The cut breaks 34.5 Pd–Pd (2.75 to 2.80 Å), 19.7 Ni–Pd (2.57 Å) and 4.9 Ni–Ni (2.75 Å) bonds per nm², for the two new faces together.", "The slab is bare and stoichiometric. A learned potential (PET-OMat) chose its cut and starting positions, from which r²SCAN relaxed it. A reconstruction may have been missed, and no other thickness was tried.", "The remaining notes are on the crystal's structure and ground state.", "r²SCAN can give a metal moments that are too large, or that the real one lacks, and can choose the wrong order."], "values": {"surface_energy_J_per_m2": 1.85, "work_function_eV": 4.64, "tensile_surface_stress_averaged_over_directions_N_per_m": 1.5, "outer_atoms_move_out_from_slab_middle_A": {"Ni": -0.26, "Pd": -0.13}, "moment_within_spheres_of_topmost_atoms_μB": {"Ni": 1.18, "Pd": 0.29}, "their_moment_within_spheres_in_the_crystal_μB": {"Ni": 1.12, "Pd": 0.22}}, "structure": {"cell": {"a": 2.747, "c": 7.396}, "sites": [["Ni", "1a", 0, 0, 0], ["Pd", "1b", 0, 0, 0.5], ["Pd", "2h", 0.5, 0.5, 0.2277]], "relaxed_in": "r²SCAN", "starting_structure": "a guess, made by putting other elements into another crystal's structure, and relaxing or resizing it with learned potentials", "slab": {"atoms": 32, "thickness_A": 11.0, "surface_cell": {"a": 2.75, "b": 14.79, "gamma": 90.0}}}, "ground_state": {"method": "r²SCAN", "program": "dft", "energy_above_hull_meV_per_atom": 0, "magnetic_order": "ferromagnetic"}, "notes_on_the_results": {"notes": ["Another cut of this face gives 1.89 J/m², as the mean of its two sides.", "Another cut of this face gives 1.86 J/m²."]}, "run_times": {"this_property": ["The learned potential PET-OMat, first guess at the structure, which DFT may not use (4 atoms): 9 s on 4 vCPUs (AMD EPYC).", "The learned potential PET-OMat, screening and relaxations of candidate slabs, 3 runs (at most 96 atoms): from 23 s (1 face) to 2.0 min (14 faces) on 16 vCPUs, summing to 3.1 min.", "r²SCAN relaxation in a fixed cell, 5 runs (spin-polarised, cell with vacuum): from 18 s (8 atoms, 196 k-points, 3 steps) to 3.3 min (32 atoms, 42 k-points, 5 steps) on 16 vCPUs (AMD EPYC), summing to 7.3 min.", "r²SCAN single point, 5 runs (spin-polarised): from 34 s (8 atoms, 1,920 k-points) to 3.9 min (32 atoms, 80 k-points, cell with vacuum) on 16 vCPUs (AMD EPYC), summing to 10 min.", "r²SCAN single point, 4 runs (spin-polarised): from 28 s to 61 s (both of those: 4 atoms, 3,600 k-points) on 4 vCPUs (AMD EPYC), summing to 3.2 min.", "Together these used 5.7 vCPU-hours.", "These runs were for 5 cuts of its faces together."]}}